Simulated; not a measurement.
{"formula": "GaNbO4", "space_group": "Pnc2", "property": "second-order optical susceptibility", "method": {"name": "r²SCAN perturbation theory to third order, for the electrons at low frequency with the ions held", "program": "The DFT code, with our own scripts for the figures over directions", "known_error": "In our tests on 17 crystals with gaps over 1.5 eV in r²SCAN, a main entry was typically 15% from the one measured with infrared light and at worst 3 times it, in NaNO₂, and small entries were far rougher."}, "notes": ["The response has local fields but no excitons, and keeps r²SCAN's own gap, which is about 3.6 eV on its k-mesh, though a mesh can miss the band edges.", "d is half of χ⁽²⁾, in Voigt's notation with x, y and z along a, b and c. Symmetry, and Kleinman's at low frequency, gives the entries that aren't listed, and all change sign in the inverted crystal.", "A powder's d is Kurtz and Perry's root mean square over orientations, which ignores phase matching. The largest d is a size, without its sign.", "The remaining notes are on the crystal's structure and ground state.", "In a wide-gap oxide of Ti, V, Nb, Ta, Mo or W, the gap in r²SCAN is typically 0 to 15% below the measured edge of absorption, by our tests."], "values": {"powder_d_pm_per_V": 1.67, "largest_d_with_pump_and_harmonic_polarised_alike_pm_per_V": 3.52, "light_polarised_for_that_d": "along c", "d_pm_per_V": {"d33": -3.52, "d31": -0.58, "d32": -0.22}, "refractive_indices_for_light_polarised": {"along a": 2.258, "along b": 2.323, "along c": 2.168}, "miller_ratio_pm_per_V": 0.025}, "structure": {"cell": {"a": 4.913, "b": 4.657, "c": 5.58}, "sites": [["Ga", "2a", 0, 0, 0], ["Nb", "2b", 0.5, 0, 0.3658], ["O", "4c", 0.1809, 0.2295, 0.2783], ["O", "4c", 0.3248, 0.7241, 0.5569]], "relaxed_in": "r²SCAN", "starting_structure": "a calculated one from the Alexandria database"}, "ground_state": {"method": "r²SCAN", "program": "dft", "energy_above_hull_meV_per_atom": 22, "magnetic_order": "none"}, "notes_on_the_results": {"notes": ["Miller's ratio is the powder's d over the cube of the mean linear susceptibility. The run bounds its own numerical error at 0.01 pm/V in an entry of d.", "The remaining notes are on the crystal's structure and ground state.", "The crystal lies 22 meV per atom above another structure of this formula, one from the Materials Project in space group C2/m."]}, "run_times": {"this_property": ["r²SCAN DFPT Raman tensors and χ⁽²⁾ with their ground state (12 atoms, 48 k-points, 80-point k-mesh for the density and further k-points of its own for the field's response): 27 s on 16 vCPUs (AMD EPYC)."]}}